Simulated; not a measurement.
{"material": "amorphous SiO₂/largely crystalline HfO₂ with an oxide layer of 50% Sm and 50% Sr", "family": "dipole layers between amorphous silica and largely crystalline hafnia", "design": {"dopant": "Sm", "codopant": "Sr", "share": 50}, "added_cations_1e14_per_cm2": {"Sm": 3.63, "Sr": 3.63}, "method": "Learned potentials made this structure. NEP89 quenched the two films, and PET-MAD relaxed them, and then, with every mass set to 25 u, melted the middle of the stack at 5000 K, held it at 3200 K for 4.5 ps, cooled it to 1400 K in 9 ps and then to 100 K, and relaxed it. r²SCAN in our DFT code at 500 eV (PAW, Γ point, dipole correction) then relaxed it for up to 12 steps, towards 0.12 eV/Å. Atoms tagged 0 stayed where the potentials put them, and those tagged 2 moved as one body. The undoped stacks' and crystalline oxides' values were calculated beforehand in our DFT code, with the same PAW files. A threshold shift is the vacuum step of a blank, which is the same stack with a layer of HfO₂, less this stack's. The learned potential is poor for open 4f shells, so it melted Y in place of Sm, and only the DFT relaxation tells the two apart. There Sm is trivalent, with its 4f electrons held in the core, so their levels are left out of the gap.", "check_against_measurements": "This method missed its check: for six elements, differences between mean shifts were 0.32 V off, where 0.25 was allowed and predicting no change gives 0.44. That supports a large change's direction, and not its size. The other quantities are unchecked. No measured shift was compared for Sm. Measured with Sr alone, in other stacks: the most negative of five caps of unknown dose (Kirsch et al., Applied Physics Letters, 2008), whose shifts were 0.25 to 0.6 V in size (Sivasubramani et al., VLSI Symposium 2007).", "limits": "There is no silicon channel, gate metal or fixed charge, and the layer was put at the interface by hand. The potentials have no explicit long-range electrostatics. PET-MAD's energies favour large dipoles more than r²SCAN's do, so it probably exaggerates differences between layers. The slab's free faces can set its gap. The melt's height is fixed by an assumed volume for each oxide, which the added thickness mostly repeats.", "note": "This is one small glass. Its step scatters from glass to glass by 0.6 to 1.2 V, depending on the layer, so only the mean of many is a prediction. A state's shares are as our DFT code divides it among the atoms, and another division would give other shares.", "caution": "Some of these results are doubtful; see the notes after them.", "zero_of_the_shifts": "The blank only adds HfO₂ to HfO₂, which should shift nothing, yet its vacuum step lies 0.26 ± 0.05 V from that of the stack with no layer, for an unknown cause. So the zero of these shifts is unsure by about that much, and those from the blank were mostly more negative than the measured ones.", "threshold_shift_of_all_cells_V": {"mean": -0.923, "standard_error": 0.067, "cells": 128, "mean_from_the_stack_with_no_layer": -0.659}, "r2SCAN": {"vacuum_step_hafnia_less_silica_eV": 0.465, "slab_gap_eV": 3.421, "highest_filled_state_shares": {"O": 0.95, "Si": 0.01, "Hf": 0.02, "Sm": 0.01, "Sr": 0.01}, "lowest_empty_state_shares": {"O": 0.65, "Si": 0.31, "Hf": 0.01, "Sm": 0.01, "Sr": 0.03}, "threshold_shift_V": -1.349, "largest_force_left_eV_per_angstrom": 0.654, "dopants": {"Sm": {"effective_coordination_number": 5.55, "oxygen_bond_angstrom": 2.345, "share_of_its_oxygens_on_Si": 0.25, "share_of_its_oxygens_on_Hf": 0.85}, "Sr": {"effective_coordination_number": 5.46, "oxygen_bond_angstrom": 2.534, "share_of_its_oxygens_on_Si": 0.68, "share_of_its_oxygens_on_Hf": 0.36}}, "Si_O_Si_bridges": 42, "oxygens_on_one_Si": 12, "O_O_bonds": 0}, "structure_from_the_learned_potentials": {"cell_angstrom": [10.5, 10.5, 29.0], "elements": "O Si O O O O Si O O O Si O O Si O O Si Si Si O O Si O O O Si Si O Si O O O Si O O Si Si O O Si O Si O Si O O O O Si Si O O Si O O Si O O Si O O O O O O O Si O O O Si O O O Hf O O O O O Hf O O Hf O O Hf O O O Hf O O O Hf O O O Hf O Hf O O O O O O O O O O O Hf O O Hf Hf Hf O O Hf O O Hf Hf Hf Hf Hf Hf Hf O O O Hf Hf Hf O O O O O O Hf O Sm O Sm O O O Sm O Sr O Sr O Sr Sr Sm O O O", "tags": "010010001011001101110100101100110100100110001000000100100001011101101111112212221112112212212112212111222112122222112122222121222111111121111212111111111111111111", "positions_angstrom": [[7.891, 5.193, 6.316], [9.232, 1.704, 10.416], [6.822, 0.282, 8.046], [1.609, 0.13, 7.996], [1.874, 1.445, 10.262], [0.536, 1.276, 5.875], [8.693, 3.921, 6.98], [8.406, 7.182, 8.017], [4.055, 1.069, 12.014], [0.491, 7.145, 7.91], [9.045, 4.671, 10.09], [7.734, 1.892, 9.863], [2.058, 3.404, 5.366], [9.74, 7.282, 8.956], [10.05, 5.998, 10.017], [7.21, 9.224, 9.963], [4.563, 2.6, 8.255], [4.915, 7.089, 13.101], [1.878, 3.035, 13.952], [7.76, 5.413, 10.801], [5.439, 8.671, 7.749], [6.853, 1.275, 16.096], [3.94, 5.146, 5.227], [1.858, 6.798, 5.637], [3.15, 5.15, 9.961], [4.308, 0.776, 5.926], [7.964, 6.519, 12.121], [3.998, 5.79, 12.926], [6.03, 9.64, 8.9], [7.02, 7.79, 5.843], [2.762, 7.806, 9.926], [4.334, 8.349, 12.13], [7.302, 1.797, 8.312], [9.784, 8.693, 9.718], [4.41, 7.724, 5.482], [0.564, 7.515, 6.313], [8.633, 9.244, 10.735], [9.622, 7.086, 5.685], [4.414, 2.258, 5.177], [3.137, 1.983, 11.146], [10.037, 10.347, 16.115], [1.221, 1.483, 8.799], [6.127, 2.892, 8.352], [3.434, 6.524, 5.963], [8.885, 5.684, 13.102], [3.928, 3.719, 7.3], [5.436, 10.142, 5.569], [4.317, 1.161, 7.518], [8.194, 6.815, 6.437], [3.628, 3.622, 5.711], [8.135, 2.38, 7.028], [3.163, 2.61, 14.881], [0.884, 2.815, 6.295], [3.536, 6.479, 7.573], [10.128, 1.435, 9.111], [1.424, 10.497, 6.374], [8.848, 4.271, 8.541], [2.868, 0.084, 5.638], [5.616, 8.594, 6.132], [9.563, 3.298, 10.892], [0.703, 9.109, 6.056], [8.551, 8.035, 11.828], [2.378, 3.032, 12.259], [4.745, 9.752, 9.898], [10.112, 3.799, 6.207], [4.075, 2.618, 9.853], [3.537, 6.464, 9.188], [1.507, 2.741, 7.812], [6.401, 6.782, 12.473], [9.111, 0.261, 11.241], [4.211, 8.344, 10.51], [4.998, 7.016, 9.871], [6.561, 4.916, 16.43], [7.35, 8.858, 19.099], [10.136, 0.733, 22.293], [8.389, 10.117, 22.006], [7.708, 1.194, 17.514], [6.637, 9.795, 23.818], [8.388, 7.393, 21.814], [8.384, 2.144, 21.807], [7.984, 4.98, 14.975], [3.147, 10.09, 15.69], [1.166, 3.812, 19.484], [4.886, 8.647, 23.395], [0.945, 5.481, 17.569], [8.817, 6.718, 15.481], [1.385, 8.649, 23.399], [1.385, 4.87, 22.009], [4.746, 0.666, 18.163], [4.886, 10.118, 22.004], [8.385, 3.394, 23.393], [5.016, 4.048, 19.04], [8.387, 4.868, 22.007], [1.736, 0.656, 17.65], [8.665, 7.546, 19.744], [3.137, 2.102, 23.762], [3.141, 7.353, 23.771], [8.022, 3.755, 19.099], [6.636, 5.982, 22.298], [1.556, 7.822, 15.262], [1.744, 7.89, 19.733], [3.068, 1.259, 20.227], [4.884, 4.87, 22.008], [6.633, 7.354, 23.766], [6.635, 2.102, 23.761], [10.339, 8.534, 19.381], [10.086, 2.49, 17.961], [4.882, 7.394, 21.811], [2.89, 6.131, 19.911], [4.884, 2.144, 21.807], [10.132, 2.101, 23.766], [1.385, 10.119, 22.006], [3.136, 0.733, 22.292], [1.383, 7.396, 21.816], [3.474, 5.364, 16.584], [8.341, 1.805, 19.353], [8.387, 8.646, 23.397], [9.788, 1.936, 15.981], [3.135, 9.795, 23.819], [1.382, 2.146, 21.809], [4.884, 3.394, 23.393], [10.138, 9.793, 23.822], [10.133, 7.351, 23.775], [9.903, 4.665, 18.644], [10.135, 5.984, 22.301], [1.302, 1.825, 19.359], [1.384, 3.397, 23.395], [6.638, 0.731, 22.291], [3.135, 5.985, 22.3], [4.786, 2.068, 19.603], [10.083, 1.021, 20.117], [6.683, 6.376, 20.202], [6.577, 1.197, 20.139], [6.477, 5.357, 18.447], [3.544, 1.29, 16.772], [2.731, 4.78, 18.419], [6.635, 4.543, 23.82], [8.467, 6.206, 18.194], [10.08, 5.918, 20.2], [2.156, 8.217, 17.753], [5.313, 7.048, 17.95], [10.135, 4.542, 23.823], [1.332, 9.485, 16.42], [3.134, 4.543, 23.822], [0.431, 5.971, 15.497], [6.512, 10.304, 15.545], [4.838, 4.147, 15.199], [3.053, 2.788, 18.075], [0.659, 2.089, 14.472], [3.234, 8.984, 20.12], [5.287, 8.315, 19.768], [7.972, 2.03, 15.152], [4.768, 10.278, 13.835], [5.44, 2.13, 16.037], [5.422, 4.496, 11.369], [4.987, 7.734, 14.554], [8.002, 8.758, 16.648], [1.734, 5.567, 11.838], [3.779, 7.493, 16.388], [9.556, 4.08, 15.831], [6.405, 4.346, 13.777], [1.469, 4.601, 14.063]]}, "structure_after_r2SCAN": {"cell_angstrom": [10.5, 10.5, 29.0], "elements": "O Si O O O O Si O O O Si O O Si O O Si Si Si O O Si O O O Si Si O Si O O O Si O O Si Si O O Si O Si O Si O O O O Si Si O O Si O O Si O O Si O O O O O O O Si O O O Si O O O Hf O O O O O Hf O O Hf O O Hf O O O Hf O O O Hf O O O Hf O Hf O O O O O O O O O O O Hf O O Hf Hf Hf O O Hf O O Hf Hf Hf Hf Hf Hf Hf O O O Hf Hf Hf O O O O O O Hf O Sm O Sm O O O Sm O Sr O Sr O Sr Sr Sm O O O", "tags": "010010001011001101110100101100110100100110001000000100100001011101101111112212221112112212212112212111222112122222112122222121222111111121111212111111111111111111", "positions_angstrom": [[7.891, 5.193, 6.316], [9.228, 1.717, 10.416], [6.822, 0.282, 8.046], [1.609, 0.13, 7.996], [1.903, 1.462, 10.237], [0.536, 1.276, 5.875], [8.693, 3.921, 6.98], [8.406, 7.182, 8.017], [4.117, 1.472, 11.923], [0.491, 7.145, 7.91], [9.065, 4.693, 10.1], [7.729, 1.874, 9.852], [2.058, 3.404, 5.366], [9.74, 7.282, 8.956], [10.066, 6.026, 9.994], [7.192, 9.244, 9.989], [4.563, 2.6, 8.255], [5.01, 7.188, 13.002], [1.638, 3.248, 13.65], [7.719, 5.48, 10.626], [5.439, 8.671, 7.749], [6.783, 1.417, 15.406], [3.94, 5.146, 5.227], [1.858, 6.798, 5.637], [2.862, 5.286, 9.986], [4.308, 0.776, 5.926], [8.019, 6.52, 11.998], [4.04, 5.915, 12.868], [6.03, 9.64, 8.9], [7.02, 7.79, 5.843], [2.692, 7.947, 9.824], [4.292, 8.385, 12.028], [7.302, 1.797, 8.312], [9.764, 8.74, 9.635], [4.41, 7.724, 5.482], [0.564, 7.515, 6.313], [8.657, 9.269, 10.715], [9.622, 7.086, 5.685], [4.414, 2.258, 5.177], [3.07, 2.225, 11.069], [9.777, 10.457, 15.349], [1.221, 1.483, 8.799], [6.127, 2.892, 8.352], [3.434, 6.524, 5.963], [9.094, 5.56, 12.697], [3.928, 3.719, 7.3], [5.436, 10.142, 5.569], [4.317, 1.161, 7.518], [8.194, 6.815, 6.437], [3.628, 3.622, 5.711], [8.135, 2.38, 7.028], [2.833, 2.656, 14.608], [0.884, 2.815, 6.295], [3.536, 6.479, 7.573], [10.127, 1.44, 9.103], [1.424, 10.497, 6.374], [8.848, 4.271, 8.541], [2.868, 0.084, 5.638], [5.616, 8.594, 6.132], [9.534, 3.294, 10.874], [0.703, 9.109, 6.056], [8.623, 8.047, 11.777], [2.234, 3.264, 12.049], [4.727, 9.801, 9.863], [10.112, 3.799, 6.207], [3.982, 2.794, 9.755], [3.38, 6.514, 9.175], [1.507, 2.741, 7.812], [6.45, 6.872, 12.295], [9.122, 0.274, 11.235], [4.156, 8.386, 10.42], [4.879, 7.018, 9.816], [6.448, 4.744, 15.908], [7.405, 8.951, 18.35], [10.077, 0.752, 21.583], [8.329, 10.136, 21.296], [7.617, 1.439, 16.824], [6.577, 9.814, 23.107], [8.328, 7.413, 21.104], [8.324, 2.163, 21.096], [7.871, 4.7, 14.512], [3.023, 9.966, 15.113], [1.076, 3.707, 18.809], [4.826, 8.667, 22.685], [0.99, 5.598, 17.14], [8.336, 6.616, 14.773], [1.326, 8.669, 22.688], [1.325, 4.89, 21.298], [4.71, 0.592, 17.446], [4.826, 10.137, 21.293], [8.326, 3.414, 22.682], [5.011, 3.995, 18.447], [8.327, 4.888, 21.296], [1.494, 0.728, 16.878], [8.611, 7.571, 19.064], [3.077, 2.122, 23.052], [3.081, 7.373, 23.061], [7.93, 3.789, 18.542], [6.576, 6.002, 21.587], [0.86, 8.184, 13.967], [1.393, 7.589, 18.845], [3.018, 1.048, 19.512], [4.824, 4.889, 21.297], [6.573, 7.374, 23.055], [6.575, 2.122, 23.05], [10.256, 8.662, 19.054], [9.957, 2.421, 17.484], [4.822, 7.414, 21.101], [2.815, 5.995, 19.334], [4.824, 2.163, 21.096], [10.073, 2.12, 23.055], [1.326, 10.138, 21.295], [3.076, 0.752, 21.581], [1.323, 7.416, 21.106], [3.486, 5.516, 16.23], [8.275, 1.832, 18.786], [8.328, 8.666, 22.687], [9.607, 1.934, 15.546], [3.075, 9.815, 23.108], [1.323, 2.165, 21.098], [4.825, 3.414, 22.682], [10.078, 9.813, 23.111], [10.074, 7.371, 23.064], [9.841, 4.573, 17.892], [10.076, 6.004, 21.59], [1.2, 1.737, 18.73], [1.324, 3.416, 22.684], [6.578, 0.751, 21.58], [3.075, 6.004, 21.589], [4.704, 2.0, 18.908], [9.992, 0.965, 19.469], [6.658, 6.453, 19.524], [6.492, 1.093, 19.436], [6.472, 5.296, 17.878], [3.355, 1.227, 16.156], [2.692, 4.673, 17.899], [6.575, 4.562, 23.11], [8.455, 6.218, 17.497], [10.125, 6.035, 19.45], [1.209, 8.036, 16.685], [5.553, 7.16, 17.251], [10.075, 4.561, 23.112], [1.011, 9.535, 15.412], [3.074, 4.562, 23.112], [0.098, 6.316, 15.14], [6.716, 10.452, 14.76], [4.608, 4.242, 14.689], [3.068, 2.696, 17.543], [0.354, 2.32, 13.949], [3.09, 8.541, 18.428], [5.326, 8.509, 19.109], [7.875, 2.372, 14.558], [4.762, 10.389, 13.451], [5.249, 2.016, 15.266], [5.371, 4.618, 11.09], [5.168, 7.88, 14.427], [7.359, 8.446, 15.933], [1.597, 6.16, 11.942], [3.662, 7.739, 16.223], [9.473, 4.241, 15.78], [6.337, 4.336, 13.238], [1.386, 4.829, 13.893]]}, "notes_on_the_results": {"known_limit": "Where our DFT code holds a lanthanide's 4f shell in the core, it uses pslibrary's PAW files with an added f projector. That projector was set by agreement with VASP, so a repeat in VASP isn't wholly independent. "}, "run_times": ["melt and quench of 2 cells with the learned potential PET-MAD, 64 runs (162 atoms): 2,085 to 5,682 s each on 4 vCPUs (AMD EPYC, Intel Xeon).", "r²SCAN relaxation in our DFT code, 128 runs (162 atoms): 158 to 825 s each on 16 vCPUs (AMD EPYC, Intel Xeon).", "HSE06 single point in our DFT code, 4 runs (162 atoms): 717 to 1,024 s each on 16 vCPUs (Intel Xeon)."]}